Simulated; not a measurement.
{"formula": "C20H12AgN3O3", "space_group": "P-1", "property": "band gap", "method": {"name": "HSE06, without phonons or spin–orbit coupling, but for the values that name the coupling", "program": "dft", "known_error": "In our tests on 80 compounds of Cu or Ag, HSE06 missed the measured gap by 0.35 eV on average, and was usually too narrow."}, "notes": ["Coordinates of k are in the reciprocal axes of the conventional cell."], "values": {"band_gap_eV": 2.87, "gap_type": "indirect", "valence_top_at": "zone-boundary point k = (0.5, 0, 0)", "conduction_bottom_at": "zone-boundary point k = (0.5, −0.5, 0.5)", "least_direct_gap_eV": 3.01, "least_direct_gap_at": "zone-boundary point k = (0, 0.5, −0.5)", "band_gap_with_spin_orbit_eV": 2.85}, "structure": {"cell": {"a": 9.224, "b": 9.761, "c": 10.674, "alpha": 113.67, "beta": 95.87, "gamma": 104.85}, "sites": [["Ag", "2i", 0.0853, 0.4975, 0.1926], ["C", "2i", 0.0698, 0.294, 0.5678], ["C", "2i", 0.1208, 0.1824, 0.4739], ["C", "2i", 0.1328, 0.4542, 0.598], ["C", "2i", 0.1341, 0.7131, 0.7121], ["C", "2i", 0.2379, 0.2264, 0.409], ["C", "2i", 0.2508, 0.4997, 0.5323], ["C", "2i", 0.2494, 0.7679, 0.6488], ["C", "2i", 0.3025, 0.3824, 0.4387], ["C", "2i", 0.3023, 0.9292, 0.6794], ["C", "2i", 0.3086, 0.6593, 0.5602], ["C", "2i", 0.3153, 0.2944, 0.1052], ["C", "2i", 0.3499, 0.069, 0.7093], ["C", "2i", 0.3532, 0.3455, 0.8075], ["C", "2i", 0.3755, 0.6286, 0.912], ["C", "2i", 0.3816, 0.1781, 0.0541], ["C", "2i", 0.4034, 0.4541, 0.1528], ["C", "2i", 0.42, 0.7181, 0.2526], ["C", "2i", 0.4228, 0.2316, 0.7524], ["C", "2i", 0.439, 0.5057, 0.8546], ["C", "2i", 0.4631, 0.7832, 0.9553], ["O", "2i", 0.0291, 0.3574, 0.9266], ["O", "2i", 0.1024, 0.8252, 0.0231], ["O", "2i", 0.1442, 0.8539, 0.2381], ["N", "2i", 0.0739, 0.7764, 0.1123], ["N", "2i", 0.0795, 0.5646, 0.6891], ["N", "2i", 0.3363, 0.5688, 0.206], ["H", "2i", 0.0192, 0.7393, 0.3805], ["H", "2i", 0.0712, 0.0583, 0.4477], ["H", "2i", 0.0888, 0.7964, 0.785], ["H", "2i", 0.1948, 0.2652, 0.1103], ["H", "2i", 0.2347, 0.3138, 0.8171], ["H", "2i", 0.2738, 0.135, 0.3343], ["H", "2i", 0.2566, 0.598, 0.9209], ["H", "2i", 0.3119, 0.0561, 0.0199], ["H", "2i", 0.3622, 0.8053, 0.2928], ["H", "2i", 0.3919, 0.4179, 0.3889], ["H", "2i", 0.3983, 0.6964, 0.5112], ["H", "2i", 0.4127, 0.8757, 0.9997]], "relaxed_in": "r²SCAN+rVV10", "starting_structure": "a measured one from the Crystallography Open Database"}, "ground_state": {"method": "r²SCAN+rVV10", "program": "dft", "energy_above_hull_meV_per_atom": 374, "band_gap_eV": 2.14, "magnetic_order": "none"}, "notes_on_the_results": {"notes": ["The gap with spin–orbit coupling is HSE06's, less the 0.02 eV that the coupling takes from the gap in r²SCAN on this structure."]}, "run_times": {"this_property": ["HSE06 single point with band energies (78 atoms, 12 k-points, bands at 8 k-points): 45 s on 32 vCPUs (AMD EPYC).", "r²SCAN single point, 2 runs (78 atoms): 11 s (12 k-points) and 25 s (48 k-points) on 16 vCPUs (AMD EPYC).", "r²SCAN single point with band energies, 3 runs (78 atoms, 12 k-points): from 20 s (bands at 15 k-points) to 44 s (bands at 84 k-points) on 16 vCPUs (AMD EPYC), summing to 97 s.", "r²SCAN+SOC single point with band energies (78 atoms, 12 k-points, with a search for the band edges over many further k-points): 53 s on 16 vCPUs (AMD EPYC).", "Together these used 74 vCPU-minutes.", "Of these, the runs added for a study of the band edges with spin–orbit coupling (methods run: r²SCAN, r²SCAN+SOC) used 50 vCPU-minutes.", "A calculation may also rest on runs that weren't added for it."]}}